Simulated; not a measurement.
{"reaction": "[Ni(H₂O)₆]²⁺ + C₂H₃N₄⁻ ⇌ [Ni(C₂H₄N₄)(OH)(H₂O)₄]⁺ + H₂O", "what": "Binding of C₂H₃N₄⁻, to give Ni(II) with 1 × 3-amino-1,2,4-triazole, at a net charge of +1", "ligand": {"name": "3-amino-1,2,4-triazole", "as_a_neutral_molecule": "C₂H₄N₄", "SMILES_without_its_movable_protons,_and_with_its_donors_numbered": "c1[n:3]c(N)[n-:1][n:2]1"}, "about": "An equilibrium in water at 25 °C and infinite dilution, of the sort that decides what wet etches, cleans and polishes dissolve and keep in solution. A complex here has one central atom, and is given in its lowest form found, with whatever number of bound waters that has. Ions and ligands are crossed to fill series, so many of these species would really precipitate, polymerise or react further, or form too slowly to be seen, and none of that is considered.", "series": ["Binding of C₂H₃N₄⁻, to give M(II) with 1 × 3-amino-1,2,4-triazole, at a net charge of +1", "Binding of L, with a charge of −1, to give Ni(II) with 1 × L, at a net charge of +1", "Binding of C₂H₃N₄⁻, to give Ni(II) with n × 3-amino-1,2,4-triazole, at a net charge of +2 − n"], "method": {"solvent": "There are two models of the water, both inside a continuum. The fuller one gives each solute 12 explicit outer waters, beyond any that are bound to its centre. The other has no outer waters. The continuum has no hydrogen bonds, and hydrates small or highly charged ions too weakly, so without outer waters a reaction that neutralises charge is often too favourable by many powers of ten.", "structures": "The learned potential OrbMol-v2, with a cheap continuum and corrections from DFT, searched the number of bound waters, the donors, the protons' places, the shape and the conformation. The lowest forms were then relaxed in B3LYP-D4 by PySCF, in C-PCM water with SMD's radii, with def2-SVP on H to F, def2-TZVP on heavier atoms (less the main groups' f functions), and diffuse functions on N, chalcogens and halogens. They were ranked by their free energy in ωB97M-V, the main method, less 8 kJ/mol for each bound water, which is our estimate of its gain from outer waters. The lowest was given outer waters, as were any close second and any likely form with one or two more bound waters, which may last only among outer ones. The lowest of those was then taken, by that method and the potential's vibrations, or by DFT's own where those were in doubt. It's used in every method. The model with no outer waters uses the form from which that cluster was begun, which needn't be its own lowest. Except under its clusters, a species is described below as it is with no outer waters.", "outer_waters": "The learned potential searched about 250 arrangements of the outer waters on that form, and B3LYP-D4 relaxed the whole of the likeliest cluster in which the solute keeps its protons and ligands. Its vibrations are from one-sided differences of DFT's forces, less the potential's estimate of their anharmonic error. A solute X has the chemical potential of X(H₂O)₁₂, less that of (H₂O)₁₂ at a twelfth of the liquid's concentration. One minimum so stands for the liquid's many arrangements. Bound waters may come off as it relaxes, which leaves more than 12 outer ones, and those further ones are subtracted at water's own chemical potential. The solute's conformation isn't searched again among the waters, so it may keep an inner hydrogen bond that they would really open. A free ligand, or an ion with only water's ligands, usually has the mean of two or three independent searches. Any CCSD(T) value with outer waters is ωB97M-V's, plus what CCSD(T) changes in the reaction without them, in which each proton is for this counted as H₃O⁺ less H₂O. There is none if a species has another form among the waters.", "free_energies": "All methods share the terms for nuclear motion: a rigid rotor with B3LYP-D4's unscaled harmonic vibrations, from differences of its forces, with Grimme's free-rotor entropy for modes under about 100 cm⁻¹. Small imaginary wavenumbers, which waters' nearly free turns often give, count as real. The terms include the spin's multiplicity and the symmetry number, which for a complex and its clusters is that of its donors on the nearest ideal polyhedron, halved if it's chiral and its ligand isn't. A linear complex has the whole molecule's, if that is larger. Other forms, conformers and orbital degeneracy aren't counted. Solutes are at 1 mol/L, and water is the pure liquid.", "energies": "Final energies are single points by PySCF, in the def2-TZVPD basis with density fitting, in SMD's continuum of water at 25 °C, with SMD18's radii for Br and I and at least 2 Å for each metal. Elements past Kr have def2's scalar-relativistic core potentials, and there is no other relativity, no spin–orbit coupling and no counterpoise correction. The second continuum is C-PCM, with 1.2 times the van der Waals radii (1.32 Å for H, and at least 2.4 Å for metals) and no surface tensions. The values in a vacuum are on the same structures. There most ions with two or more negative charges don't bind their last electrons, which only the basis holds in. Open shells are unrestricted. Several fillings of the centre's open shell were tried where its levels lie close.", "water": "With outer waters, a water molecule's chemical potential is the step from (H₂O)₁₂ to (H₂O)₁₃, by the means of about 16 searches of each. Without them, it's that of one molecule in the continuum, at 55.34 mol/L.", "properties": "Charges, spins and Wiberg's bond orders are of ωB97M-V's orbitals in SMD, in intrinsic atomic orbitals that are built on the free atoms' Hartree–Fock orbitals. The frontier levels are that calculation's too, where the lowest empty one is often a diffuse state, and the dipole is about the centre of mass.", "tests": "Of 464 species that were searched again with twice the starts, 13 came out over 14 kJ/mol lower with outer waters, which is 2.5 powers of ten in a constant, and 13 as much higher. The largest fall was 25 kJ/mol. Of 925 searches of outer waters on ions that had several, 1 ended over 25 kJ/mol above their middle one, or the lower of two. Such a stray is left out, but wouldn't be noticed in a complex with a ligand, which nearly always has only one. In 189 reactions with no outer waters, ωB97M-V/def2-QZVPPD was 2.9 kJ/mol from the main method on average (4.2% of their free energies' mean size). In 189 reactions with no outer waters, ωB97M-V by Psi4 was 0.9 kJ/mol from the main method on average (1.3% of their free energies' mean size).", "runs": "The runs below include those on rival forms, whose warnings needn't apply to the forms that are used."}, "results": [{"model": "with 12 outer waters", "equation": "[Ni(H₂O)₆]²⁺ + C₂H₃N₄⁻ ⇌ [Ni(C₂H₄N₄)(OH)(H₂O)₄]⁺ + H₂O", "known_error": "Against 553 binding constants that were measured, or follow from measured constants, ωB97M-V's values with 12 outer waters were 2.5 powers of ten off on average (50% of their mean size), with a mean error of +1.8. The other methods' average misses were: PBE0-D3(BJ) 3.3, r²SCAN-D4 2.9, CCSD(T) 2.5 (on 131). Between like-charged cases that differ only in the ion or the ligand, the 2741 changes were off by 67% of their measured mean size, and 92% of the 1754 of a power of ten or more had the right sign. Within one oxidation state, the 2708 changes were off by 67% of their measured mean size, and 92% of the 1736 of a power of ten or more had the right sign. The check of ωB97M-V, whose marks were 2 powers of ten, 50% and 85%, was missed. For the 270 with a ligand that we class, like this one, as binding by one donor, the mean error was +0.3, with a standard deviation of 1.9. For the 137 with this case's charges, the mean error was +1.3, with a standard deviation of 2.0. For the 43 with this ion, the mean error was +3.4, with a standard deviation of 2.5. Too few have this ligand to give an error for those.", "scatter": "Independent searches of one solute's outer waters scatter by about 6 kJ/mol, which here is a standard deviation of about 1.3 in the value.", "log₁₀ K of binding": {"ωB97M-V": 7.9, "PBE0-D3(BJ)": 7.6, "r²SCAN-D4": 8.0}, "agreement": "The 3 methods agree in sign, and span 0.4, or 5% of ωB97M-V's value. They share the structures and the model of the water, whose errors aren't in that spread."}, {"model": "with no outer waters", "equation": "[Ni(H₂O)₆]²⁺ + C₂H₃N₄⁻ ⇌ [Ni(C₂H₄N₄)(OH)(H₂O)₄]⁺ + H₂O", "known_error": "Against 553 binding constants that were measured, or follow from measured constants, ωB97M-V's values with no outer waters were 9.3 powers of ten off on average (185% of their mean size), with a mean error of +9.3. The other methods' average misses were: PBE0-D3(BJ) 10.0, r²SCAN-D4 10.1, LC-ωPBE-D3(BJ) 10.4, CCSD(T) 9.1 (on 188). Between like-charged cases that differ only in the ion or the ligand, the 2741 changes were off by 121% of their measured mean size, and 93% of the 1754 of a power of ten or more had the right sign. Within one oxidation state, the 2708 changes were off by 120% of their measured mean size, and 93% of the 1736 of a power of ten or more had the right sign. The check of ωB97M-V, whose marks were 2 powers of ten, 50% and 85%, was missed. For the 270 with a ligand that we class, like this one, as binding by one donor, the mean error was +6.9, with a standard deviation of 5.1. For the 137 with this case's charges, the mean error was +7.7, with a standard deviation of 4.2. For the 43 with this ion, the mean error was +9.3, with a standard deviation of 5.4. Too few have this ligand to give an error for those.", "log₁₀ K of binding": {"ωB97M-V": 9.9, "PBE0-D3(BJ)": 11.7, "r²SCAN-D4": 12.0, "LC-ωPBE-D3(BJ)": 12.6}, "agreement": "The 4 methods agree in sign, and span 2.7, or 27% of ωB97M-V's value. They share the structures and the model of the water, whose errors aren't in that spread.", "in_another_continuum": {"ωB97M-V in C-PCM": 13.6}}], "free_energy's_parts_kJ_per_mol": {"ωB97M-V energy in a vacuum": -905.9, "ωB97M-V SMD solvation": 836.4, "B3LYP-D4 nuclear motion, with spin and symmetry": 12.7, "total with no outer waters": -56.7, "ωB97M-V change to the model with outer waters": 11.6, "total with 12 outer waters": -45.1}, "species": [{"species": "[Ni(H₂O)₆]²⁺", "spin": "triplet", "spins_tried": ["triplet"], "ωB97M-V_⟨S²⟩": 2.003, "coordination_number": 6, "shape": "octahedral", "bonds_to_the_centre": [{"donor": "H₂O", "B3LYP-D4_lengths_Å": [2.083, 2.084, 2.085, 2.086, 2.086, 2.088], "ωB97M-V_bond_orders": [0.17, 0.17, 0.17, 0.17, 0.17, 0.16]}], "ωB97M-V_charges_e": {"Ni": 1.42, "H₂O, on average": 0.1}, "ωB97M-V_spin_on_the_centre": 1.78, "most_positive_proton": {"on": "O", "ωB97M-V_charge_e": 0.436, "B3LYP-D4_bond_length_Å": 0.972}, "ωB97M-V_levels_eV": {"highest filled": -11.33, "lowest empty": 0.349}, "ωB97M-V_dipole_D": 3.65, "ωB97M-V_SMD_solvation_energy_kJ_per_mol": -916.6, "B3LYP-D4_zero_point_energy_kJ_per_mol": 390.5, "B3LYP-D4_symmetric_stretch_of_the_bonds_to_the_centre_cm⁻¹": 361, "symmetry_number": 24, "searched": {"relaxations by the learned potential": 264, "constitutions ranked by DFT": 7, "forms that DFT began to relax": 5}, "its_clusters_with_outer_waters": [{"hydrogen_bonds_given_to_the_outer_waters": 12, "hydrogen_bonds_taken_from_them": 6, "ωB97M-V_charge_on_them_e": 0.51, "B3LYP-D4_bonds_to_the_centre_Å": {"H₂O": [2.1, 2.103, 2.104, 2.112, 2.113, 2.114]}, "ωB97M-V_chemical_potential_less_that_with_no_outer_waters_kJ_per_mol": -19.2}, {"hydrogen_bonds_given_to_the_outer_waters": 12, "hydrogen_bonds_taken_from_them": 5, "ωB97M-V_charge_on_them_e": 0.55, "B3LYP-D4_bonds_to_the_centre_Å": {"H₂O": [2.098, 2.099, 2.101, 2.102, 2.119, 2.124]}, "ωB97M-V_chemical_potential_less_that_with_no_outer_waters_kJ_per_mol": -19.9}, {"hydrogen_bonds_given_to_the_outer_waters": 12, "hydrogen_bonds_taken_from_them": 5, "ωB97M-V_charge_on_them_e": 0.56, "B3LYP-D4_bonds_to_the_centre_Å": {"H₂O": [2.079, 2.094, 2.108, 2.108, 2.121, 2.14]}, "ωB97M-V_chemical_potential_less_that_with_no_outer_waters_kJ_per_mol": -19.3}]}, {"species": "C₂H₃N₄⁻", "spin": "singlet", "most_positive_proton": {"on": "N", "ωB97M-V_charge_e": 0.317, "B3LYP-D4_bond_length_Å": 1.018}, "ωB97M-V_most_negative_donor's_charge_e": -0.63, "ωB97M-V_levels_eV": {"highest filled": -7.702, "lowest empty": 1.416}, "ωB97M-V_dipole_D": 4.7, "ωB97M-V_SMD_solvation_energy_kJ_per_mol": -287.4, "B3LYP-D4_zero_point_energy_kJ_per_mol": 166.2, "symmetry_number": 1, "searched": {"relaxations by the learned potential": 132, "constitutions ranked by DFT": 1, "forms that DFT began to relax": 2}, "its_clusters_with_outer_waters": [{"hydrogen_bonds_given_to_the_outer_waters": 1, "hydrogen_bonds_taken_from_them": 5, "ωB97M-V_charge_on_them_e": -0.44, "ωB97M-V_chemical_potential_less_that_with_no_outer_waters_kJ_per_mol": -9.5}, {"hydrogen_bonds_given_to_the_outer_waters": 2, "hydrogen_bonds_taken_from_them": 5, "ωB97M-V_charge_on_them_e": -0.41, "ωB97M-V_chemical_potential_less_that_with_no_outer_waters_kJ_per_mol": -6.8}, {"hydrogen_bonds_given_to_the_outer_waters": 2, "hydrogen_bonds_taken_from_them": 6, "ωB97M-V_charge_on_them_e": -0.43, "ωB97M-V_chemical_potential_less_that_with_no_outer_waters_kJ_per_mol": -11.6}]}, {"species": "[Ni(C₂H₄N₄)(OH)(H₂O)₄]⁺", "spin": "triplet", "spins_tried": ["triplet"], "ωB97M-V_⟨S²⟩": 2.003, "coordination_number": 6, "shape": "octahedral", "opposite_each_other": ["H₂O and H₂O", "H₂O and OH", "H₂O and ring N (like atom 3) of C₂H₄N₄"], "bonds_to_the_centre": [{"donor": "ring N (like atom 3) of C₂H₄N₄", "B3LYP-D4_lengths_Å": [2.062], "ωB97M-V_bond_orders": [0.23]}, {"donor": "OH", "B3LYP-D4_lengths_Å": [2.005], "ωB97M-V_bond_orders": [0.27]}, {"donor": "H₂O", "B3LYP-D4_lengths_Å": [2.134, 2.136, 2.153, 2.157], "ωB97M-V_bond_orders": [0.15, 0.14, 0.13, 0.14]}], "ωB97M-V_charges_e": {"Ni": 1.37, "C₂H₄N₄": 0.04, "H₂O, on average": 0.08, "OH": -0.73}, "ωB97M-V_spin_on_the_centre": 1.76, "the_ligands'_movable_protons_are_on": {"ring N (like atom 1)": 1}, "most_positive_proton": {"on": "O", "ωB97M-V_charge_e": 0.43, "B3LYP-D4_bond_length_Å": 0.971}, "ωB97M-V_levels_eV": {"highest filled": -8.765, "lowest empty": 0.527}, "ωB97M-V_dipole_D": 6.29, "ωB97M-V_SMD_solvation_energy_kJ_per_mol": -336.8, "B3LYP-D4_zero_point_energy_kJ_per_mol": 495.2, "symmetry_number": 1, "searched": {"relaxations by the learned potential": 176, "constitutions ranked by DFT": 32, "forms that DFT began to relax": 9}, "other_forms": [{"form": "[Ni(C₂H₃N₄)(H₂O)₅]⁺", "spin": "triplet", "shape": "octahedral", "donors": {"ring N (like atom 1) of C₂H₃N₄": 1, "H₂O": 5}, "free_energy_above_it_with_no_outer_waters_kJ_per_mol": {"ωB97M-V": -2.5, "PBE0-D3(BJ)": -2.2, "r²SCAN-D4": 2.1, "LC-ωPBE-D3(BJ)": 1.8}}, {"form": "[Ni(C₂H₄N₄)(OH)(H₂O)₄]⁺", "spin": "triplet", "shape": "octahedral", "donors": {"ring N (like atom 1) of C₂H₄N₄": 1, "H₂O": 4, "OH": 1}, "the_ligands'_movable_protons_are_on": {"ring N (like atom 3)": 1}, "free_energy_above_it_with_no_outer_waters_kJ_per_mol": {"ωB97M-V": 4.6, "PBE0-D3(BJ)": 3.2, "r²SCAN-D4": 3.4, "LC-ωPBE-D3(BJ)": 4.3}}], "B3LYP-D4_harmonic_wavenumbers_cm⁻¹": "32 53 62 82 103 115 118 126 131 138 150 162 179 185 194 202 235 247 267 272 303 308 310 372 416 421 450 451 460 465 515 521 552 562 567 647 678 757 763 841 904 988 1091 1103 1131 1250 1324 1356 1460 1555 1573 1580 1581 1587 1590 1672 3000 3269 3608 3626 3747 3752 3754 3756 3811 3824 3828 3829 3831", "B3LYP-D4_atoms_Å": "Ni 0.000 0.000 0.000; C -0.773 1.062 2.835; N -0.684 0.029 1.945; C -1.148 -1.038 2.624; N -1.211 -2.289 2.140; N -1.488 -0.624 3.862; N -1.253 0.718 4.007; H -0.473 2.080 2.596; H -1.131 -2.334 1.097; H -1.768 -2.975 2.641; O -1.661 1.188 -0.622; O -0.798 -1.771 -0.498; O 1.098 1.813 0.381; O 0.785 0.166 -2.002; O 1.795 -1.026 0.536; H -1.874 -1.179 4.623; H -1.882 1.076 -1.560; H -2.471 0.953 -0.141; H -1.630 -1.628 -0.971; H 0.526 2.595 0.427; H 1.738 2.012 -0.321; H 0.488 0.952 -2.489; H 0.445 -0.588 -2.510; H 2.107 -0.778 1.421; H 1.621 -1.980 0.591", "forms_compared_with_outer_waters": {"about": "Each is from its own search, and as DFT left it. Their free energies are by ωB97M-V and the learned potential's vibrations, and are unsure by about 10 kJ/mol. ", "forms": [{"form": "[Ni(C₂H₄N₄)(OH)(H₂O)₄]⁺", "spin": "triplet", "shape": "octahedral", "donors": {"ring N (like atom 3) of C₂H₄N₄": 1, "H₂O": 4, "OH": 1}, "the_ligands'_movable_protons_are_on": {"ring N (like atom 1)": 1}, "free_energy_kJ_per_mol": 0}, {"form": "[Ni(C₂H₃N₄)(H₂O)₅]⁺", "spin": "triplet", "shape": "octahedral", "donors": {"ring N (like atom 1) of C₂H₃N₄": 1, "H₂O": 5}, "free_energy_kJ_per_mol": 11}]}, "its_clusters_with_outer_waters": [{"hydrogen_bonds_given_to_the_outer_waters": 9, "hydrogen_bonds_taken_from_them": 5, "ωB97M-V_charge_on_them_e": 0.21, "B3LYP-D4_bonds_to_the_centre_Å": {"ring N (like atom 3) of C₂H₄N₄": [2.077], "OH": [2.06], "H₂O": [2.124, 2.124, 2.135, 2.141]}, "ωB97M-V_chemical_potential_less_that_with_no_outer_waters_kJ_per_mol": -26.2}], "the_first_cluster's_B3LYP-D4_atoms_Å": "Ni 0.000 0.000 0.000; C -0.328 0.689 3.007; N -0.338 -0.268 2.031; C -0.430 -1.418 2.709; N -0.403 -2.676 2.170; N -0.474 -1.145 4.023; N -0.404 0.203 4.226; H -0.267 1.753 2.794; H -0.590 -2.657 1.162; H -0.973 -3.361 2.666; O -1.705 1.258 -0.145; O -1.046 -1.687 -0.551; O 1.224 1.683 0.503; O 0.471 0.356 -2.041; O 1.820 -1.116 0.066; H -0.385 -1.827 4.793; H -2.167 1.185 -1.021; H -2.377 1.004 0.535; H -1.925 -1.704 -0.147; H 0.798 2.523 0.216; H 2.086 1.619 0.038; H 0.463 1.296 -2.341; H -0.157 -0.128 -2.619; H 2.192 -1.155 0.981; H 1.654 -2.041 -0.236; O -3.520 0.526 1.769; H -3.189 -0.262 2.228; H -4.375 0.253 1.400; O -1.539 -1.219 -3.030; H -1.545 -2.005 -3.594; H -1.390 -1.525 -2.065; O 0.671 2.985 -2.801; H 1.662 3.048 -2.756; H 0.423 3.249 -3.700; O 5.117 0.332 1.493; H 5.879 -0.247 1.345; H 4.443 -0.234 1.934; O -0.417 3.726 -0.368; H -0.108 3.612 -1.295; H -1.048 2.984 -0.243; O 0.425 -3.230 5.724; H 1.055 -3.462 5.006; H -0.105 -4.030 5.863; O 3.595 0.856 -0.753; H 3.037 0.049 -0.715; H 4.231 0.740 -0.007; O 2.940 -1.024 2.569; H 2.447 -0.396 3.119; H 2.756 -1.912 2.959; O 0.861 -3.437 -1.021; H 0.021 -2.920 -0.855; H 0.804 -4.215 -0.447; O 2.051 -3.484 3.432; H 2.519 -4.288 3.160; H 1.286 -3.396 2.818; O -2.888 1.083 -2.583; H -3.850 0.970 -2.538; H -2.535 0.207 -2.876; O 3.353 2.991 -2.439; H 3.877 2.824 -3.237; H 3.489 2.197 -1.867"}], "run_times": ["a search by a learned potential (OrbMol-v2, with a cheap continuum), with single points by B3LYP-D4 in C-PCM water in PySCF, 3 runs (3 to 19 atoms): 18 to 114 s each on 8 vCPUs (AMD EPYC, Intel Xeon).", "relaxation of the likeliest forms by B3LYP-D4 in C-PCM water, in PySCF (19 atoms): 481 s on 8 vCPUs (AMD EPYC).", "a search by a learned potential (OrbMol-v2, with a cheap continuum), with single points and forces by B3LYP-D4 in C-PCM water in PySCF, 2 runs (19 to 25 atoms): 189 to 1,665 s each on 8 vCPUs (AMD EPYC).", "relaxation of the likeliest forms by B3LYP-D4 in C-PCM water, in PySCF, 2 runs (3 to 9 atoms): 17 to 46 s each on 4 vCPUs (AMD EPYC).", "vibrations by B3LYP-D4 in C-PCM water, in PySCF, 2 runs (3 to 9 atoms): 5 to 106 s each on 4 vCPUs (AMD EPYC).", "def2-TZVPD single points in PySCF, in four functionals in SMD water, and in ωB97M-V also in C-PCM and a vacuum, 10 runs (3 to 25 atoms): 11 to 1,604 s each on 4 vCPUs (AMD EPYC, Intel Xeon).", "vibrations by B3LYP-D4 in C-PCM water, in PySCF, 4 runs (19 to 25 atoms): 258 to 1,454 s each on 16 vCPUs (AMD EPYC, Intel Xeon).", "a search of outer waters by a learned potential (OrbMol-v2, with a cheap continuum), 8 runs (45 to 61 atoms): 541 to 1,375 s each on 32 vCPUs (AMD EPYC, Intel Xeon).", "relaxation with outer waters by B3LYP-D4 in C-PCM water, in PySCF, 6 runs (45 to 55 atoms): 296 to 1,260 s each on 16 vCPUs (AMD EPYC, Intel Xeon).", "vibrations with outer waters by B3LYP-D4 in C-PCM water, in PySCF, 17 runs (45 to 61 atoms): 1,395 to 2,534 s each on 32 vCPUs (AMD EPYC, Intel Xeon).", "def2-TZVPD single points in PySCF, in three functionals in SMD water, 6 runs (45 to 55 atoms): 493 to 1,486 s each on 16 vCPUs (AMD EPYC, Intel Xeon).", "relaxation of the likeliest forms by B3LYP-D4 in C-PCM water, in PySCF (25 atoms): 1,431 s on 16 vCPUs (AMD EPYC).", "relaxation with outer waters by B3LYP-D4 in C-PCM water, in PySCF, 2 runs (61 atoms): 1,255 to 1,886 s each on 32 vCPUs (AMD EPYC, Intel Xeon).", "def2-TZVPD single points in PySCF, in three functionals in SMD water, 2 runs (61 atoms): 1,415 to 1,548 s each on 32 vCPUs (AMD EPYC)."]}